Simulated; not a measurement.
{"formula": "NaTlTeCl6", "space_group": "P-31c", "property": "band gap", "method": {"name": "HSE06, without phonons or spin–orbit coupling, but for the values that name the coupling", "program": "dft", "known_error": "In our tests on ten halides of Tl or Pb, HSE06 without spin–orbit coupling missed the measured gap by 0.3 eV on average, either way."}, "notes": ["The change that spin–orbit coupling makes to the gap is from HSE06 made self-consistent with it.", "In our tests on five halides of Tl or Pb, HSE06's gap with the coupling was 0.4 to 1.0 eV narrower than the measured one."], "values": {"band_gap_eV": 3.09, "gap_type": "direct", "valence_top_at": "Γ", "conduction_bottom_at": "Γ", "least_direct_gap_eV": 3.09, "band_gap_with_spin_orbit_eV": 2.61, "least_direct_gap_with_spin_orbit_eV": 2.61}, "structure": {"cell": {"a": 6.971, "c": 13.069}, "sites": [["Na", "2c", "1/3", "2/3", 0.25], ["Tl", "2b", 0, 0, 0], ["Te", "2d", "2/3", "1/3", 0.25], ["Cl", "12i", 0.0235, 0.381, 0.6362]], "relaxed_in": "r²SCAN+rVV10", "starting_structure": "a calculated one from the Alexandria database"}, "ground_state": {"method": "r²SCAN+rVV10", "program": "dft", "energy_above_hull_meV_per_atom": 37, "band_gap_eV": 2.63, "band_gap_with_spin_orbit_eV": 2.17, "magnetic_order": "none"}, "run_times": {"this_property": ["HSE06 single point with band energies (18 atoms, 32 k-points, bands at 1 k-point): 37 s on 16 vCPUs (Intel Xeon).", "HSE06 single point (18 atoms, 12 k-points): 25 s on 16 vCPUs (Intel Xeon).", "HSE06+SOC single point (18 atoms, 12 k-points): 1.9 min on 16 vCPUs (Intel Xeon).", "Together these used 47 vCPU-minutes."]}}